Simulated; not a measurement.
{"formula": "RbPuSbO6", "space_group": "Imma", "property": "band gap", "method": {"name": "HSE06, without phonons or spin–orbit coupling", "program": "dft", "known_error": "We have no test on such magnets, and in our tests on four magnetic dioxides of actinides HSE06 missed the measured gap by 0.3 eV on average."}, "notes": ["HSE06 with spin–orbit coupling isn't set up here for magnets.", "Spin–orbit coupling, which is left out, splits a partly filled f shell, and may change this gap markedly.", "Coordinates of k are in the reciprocal axes of the conventional cell.", "The remaining notes are on the crystal's structure and ground state.", "A partly filled 5f shell has several states in r²SCAN, and a calculation can end in one that is up to 0.1 eV per atom above the lowest, with another gap and another ranking of the magnetic orders.", "r²SCAN puts the filled 5f levels of plutonium too high and the empty ones too low, so the real gap may be much wider than r²SCAN's, as it was by 1.5 to 2 eV in our tests of three dioxides.", "The ground state's two gaps alone don't show whether spin–orbit coupling has inverted the bands.", "r²SCAN can choose the wrong magnetic order, or give one to a crystal that really has none."], "caution": "The crystal's structure or ground state is in some doubt; see the notes after the results.", "values": {"band_gap_eV": 2.37, "gap_type": "indirect", "valence_top_at": "zone-boundary point k = (0, 0.5, 0.5)", "conduction_bottom_at": "zone-boundary point k = (0, 0, 1)", "least_direct_gap_eV": 2.48, "least_direct_gap_at": "zone-boundary point k = (0, 0, 1)", "band_gap_with_spin_orbit_eV": null}, "structure": {"cell": {"a": 7.26, "b": 7.761, "c": 10.686}, "sites": [["Rb", "4e", 0, 0.25, 0.6069], ["Pu", "4a", 0, 0, 0], ["Sb", "4c", 0.25, 0.25, 0.25], ["O", "4e", 0, 0.25, 0.318], ["O", "4e", 0, 0.25, 0.9287], ["O", "16j", 0.1984, 0.0651, 0.1259]], "relaxed_in": "r²SCAN", "starting_structure": "a calculated one from the Alexandria database"}, "ground_state": {"method": "r²SCAN", "program": "dft", "energy_above_hull_meV_per_atom": 64, "band_gap_eV": 0.72, "band_gap_with_spin_orbit_eV": 0.47, "magnetic_order": "antiferromagnetic"}, "notes_on_the_results": {"notes": ["The remaining notes are on the crystal's structure and ground state.", "The ground state's moments on plutonium are the spins alone, without the orbital moments that spin–orbit coupling brings. The real moments on plutonium, and their order, may be quite different, or they may vanish."]}, "run_times": {"this_property": ["HSE06 single point with band energies, 2 runs (18 atoms, 3×3×3 k-mesh, spin-polarised): 6.8 min (bands at 5 k-points) and 21 min (bands at 6 k-points) on 16 vCPUs (Intel Xeon).", "PBEsol+U single point, 2 runs (18 atoms, 2×2×2 k-mesh, spin-polarised): 22 to 24 s each on 4 vCPUs (Intel Xeon).", "PBEsol+U search for the lowest filling of the orbitals (18 atoms, 2×2×2 k-mesh, spin-polarised, light settings): 2.5 min on 4 vCPUs (Intel Xeon).", "Together these used 7.6 vCPU-hours."]}}